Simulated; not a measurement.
{"formula": "Ag6Au12Sb", "space_group": "R-3", "property": "core-level shift in X-ray photoemission", "of": {"line": "Au 4f", "reference": "gold, in space group 225"}, "method": {"name": "r²SCAN without spin–orbit coupling, with a core electron lifted to the Fermi level on one atom in a supercell of 38 atoms, and the valence electrons relaxed (ΔSCF). Our own script subtracts the reference crystal's result", "program": "VASP 6.6.1", "known_error": "In our tests on 43 lines of metals it missed the measured shifts by 0.3 eV on average, and Pd's and Pt's in intermetallics were about 0.6 too high."}, "notes": ["The sites of Au are numbered as the structure lists them, and a value without a site is the mean over its atoms.", "A positive shift is a higher binding energy than the reference's. The initial-state part is from the level's depth in the ground state, and the screening part is positive where the hole is screened less well than in the reference. Satellites, vibrations and surfaces are left out.", "The level's depth is from the crystal's own cell, and the screening part from two runs of the supercell with the same settings, with the hole and without. There the hole's atom is a species of its own, and the others may have softer PAW files.", "The reference was calculated at its measured structure."], "structure": {"cell": {"a": 10.088, "c": 11.939}, "sites": [["Ag", "18f", 0.0172, 0.4297, 0.7001], ["Au", "18f", 0.0283, 0.1843, 0.8083], ["Au", "18f", 0.0622, 0.8489, 0.4139], ["Sb", "3a", 0, 0, 0]], "relaxed_in": "r²SCAN", "starting_structure": "a calculated one from the Alexandria database"}, "values": {"binding_energy_from_the_fermi_level_eV": 83.78, "binding_energy_shift_eV": -0.22, "initial_state_part_eV": -0.36, "screening_part_eV": 0.14, "binding_energy_from_the_fermi_level_by_site_eV": {"Au1": 83.86, "Au2": 83.7}, "binding_energy_shift_by_site_eV": {"Au1": -0.14, "Au2": -0.3}, "initial_state_part_by_site_eV": {"Au1": -0.29, "Au2": -0.43}, "screening_part_by_site_eV": {"Au1": 0.15, "Au2": 0.12}, "counted_from": "the Fermi level", "reference_counted_from": "the Fermi level"}, "ground_state": {"method": "r²SCAN", "program": "our DFT code", "energy_above_hull_meV_per_atom": 104, "magnetic_order": "none"}, "run_times": {"this_property": ["VASP, r²SCAN ground state with its core levels, 2 runs: 14 s (1 atom, 23×23×23 k-mesh) and 11 min (19 atoms, 250 k-points) on 16 vCPUs (AMD EPYC).", "VASP, r²SCAN ΔSCF core-level binding energy from a ground state and a core-hole run, 3 runs: from 2.1 min (27 atoms, 4×4×4 k-mesh) to 32 min (38 atoms, 50 k-points) on 16 vCPUs (AMD EPYC), summing to 49 min.", "Together these used 16 vCPU-hours.", "Its runs, timed or not, include those on its reference."]}}